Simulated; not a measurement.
{"formula": "Ba2Au15Sn2", "space_group": "R-3m", "property": "electric field gradients and quadrupole couplings", "method": {"name": "r²SCAN", "program": "dft", "known_error": "These runs use's own PAW data, which differ from the ground state's."}, "notes": ["The gradients are for atoms at rest. Vzz is the tensor's principal value of largest size. A coupling is the size of eQVzz/h, for the isotope's tabulated quadrupole moment Q (Stone, IAEA, INDC(NDS)-0833, 2021). A site's number counts its element's sites in the structure's order.", "Spin–orbit coupling is left out, which can move the gradients at and beside Au and Sn. In our tests it moved some heavy elements' by next to nothing, and Bi's in Bi₂Se₃ by over half."], "caution": "Some of these results are doubtful; see the notes after them.", "structure": {"cell": {"a": 9.968, "c": 13.97}, "sites": [["Ba", "6c", 0, 0, 0.3485], ["Au", "9d", 0.5, 0, 0.5], ["Au", "18f", 0.3207, 0, 0], ["Au", "18h", 0.1656, 0.8344, 0.4938], ["Sn", "6c", 0, 0, 0.0997]], "relaxed_in": "r²SCAN", "starting_structure": "a calculated one from the Alexandria database"}, "values": {"sites": {"Ba": {"Vzz_1e21_V_per_m2": 7.09, "asymmetry": 0.0, "isotope": "137Ba", "quadrupole_coupling_size_MHz": 40.4, "highest_NQR_line_MHz": 20.2}, "Au1": {"Vzz_1e21_V_per_m2": -12.8, "asymmetry": 0.79, "Vzz_axis": "at right angles to c", "isotope": "197Au", "quadrupole_coupling_size_MHz": 170, "highest_NQR_line_MHz": 93.3}, "Au2": {"Vzz_1e21_V_per_m2": -21.4, "asymmetry": 0.27, "Vzz_axis": "along c", "isotope": "197Au", "quadrupole_coupling_size_MHz": 283, "highest_NQR_line_MHz": 143}, "Au3": {"Vzz_1e21_V_per_m2": -17.8, "asymmetry": 0.78, "Vzz_axis": "at right angles to c", "isotope": "197Au", "quadrupole_coupling_size_MHz": 236, "highest_NQR_line_MHz": 129}, "Sn": {"Vzz_1e21_V_per_m2": -23.0, "asymmetry": 0.0}}}, "ground_state": {"method": "r²SCAN", "program": "dft", "energy_above_hull_meV_per_atom": 30, "magnetic_order": "none"}, "notes_on_the_results": {"notes": ["By Löwdin's projections in the DFT code, Au1's d orbitals hold 9.72 electrons, and dxy + dx²−y² − (dxz + dyz)/2 − dz² is 0.00, with z along the axis of Vzz; Au2's d orbitals hold 9.76 electrons, and dxy + dx²−y² − (dxz + dyz)/2 − dz² is +0.03, with z along the axis of Vzz; Au3's d orbitals hold 9.73 electrons, and dxy + dx²−y² − (dxz + dyz)/2 − dz² is +0.02, with z along the axis of Vzz. These counts move charge from anions to cations, so they compare only between sites with like neighbours, and to about 0.03 electron. A positive imbalance makes Vzz more positive, but uneven p orbitals, which aren't counted, often outweigh it.", "The gradient at Au1, Au2 and Au3 is less sure than the known error says. Those of linear gold(I) were 11 to 38% too small, and those of square-planar gold(III) up to 1.9 mm/s off, most of all where the measured one is near zero.", "At Ba and Sn, a coarser mesh of k-points may change the gradient by up to a quarter, or by 0.04 × 10²¹ V/m² where it is small."]}, "run_times": {"this_property": ["r²SCAN single point with electric field gradients (19 atoms, 500 k-points): 3.2 min on 4 vCPUs (Intel Xeon).", "r²SCAN single point with electric field gradients on a coarser k-mesh as a check (19 atoms, 256 k-points): 1.8 min on 4 vCPUs (Intel Xeon).", "r²SCAN single point (19 atoms, 256 k-points): 57 s on 16 vCPUs (Intel Xeon).", "Together these used 35 vCPU-minutes."]}}